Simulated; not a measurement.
{"formula": "Y2CoSi3", "space_group": "Fmmm", "property": "orbital make-up of the electronic states", "method": {"name": "r²SCAN, with Löwdin's projections of the states", "program": "our DFT code", "known_error": "In our tests on 61 crystals, our DFT code and VASP agreed within 0.05 eV on a centre and 1 point on a share nine times in ten, but another choice of orbitals often changes a share by 10 to 60% of itself, and typically moves a centre by 0.1 eV, or by 0.3 for an early metal's d and 0.7 for a metal's p."}, "notes": ["Our DFT code projects the states on free atoms' orbitals, made orthogonal by Löwdin's method, and our own script averages over energy, so counts and shares are approximate.", "A shell's centre is the mean energy of the middle 80% of its filled states, over all its element's atoms, and its marks are the means around their 10% and 90% points. Its count includes its share of the bonds, so a formally empty shell has one too.", "Energies are from the Fermi level, and states are counted down to −12 eV, or −17 for Y 4d and Si 3p. A shell may have gaps between its marks, so its centre is a mean and needn't be a level. Weight in a distant band can pull a mark far out, and the centre too.", "Densities of states are of both spins, and are converged to about 5%, except beside narrow peaks and in dips. Those at the Fermi level are averaged over about 0.1 eV, so beside a steep edge they take in its tail.", "The rest of the states lies in shells that aren't named, such as most elements' outer s, or in no orbital, as between the atoms. Most metals' empty p shells aren't projected on, so their neighbours' counts and shares take in part of that weight.", "The d shell of Y is wide enough to take in part of the neighbours' states, so its weight in the filled states and at the Fermi level can be too high.", "The remaining notes are on the crystal's structure and ground state.", "r²SCAN puts the magnetic metals Cr, Fe and Co too low in energy beside many of their compounds, so one that has been made can seem unstable, most of all where that element is among its competing phases."], "caution": "The crystal's structure or ground state is in some doubt; see the notes after the results.", "structure": {"cell": {"a": 7.948, "b": 8.107, "c": 13.73}, "sites": [["Y", "8f", 0.25, 0.25, 0.25], ["Y", "8h", 0, 0.2492, 0], ["Co", "8i", 0, 0, 0.1658], ["Si", "8i", 0, 0, 0.3272], ["Si", "16n", 0.241, 0, 0.0864]], "relaxed_in": "r²SCAN", "starting_structure": "a calculated one from the Alexandria database"}, "values": {"filled_shells": {"Y 4d": {"electrons_per_atom": 2.1, "centre_eV": -2.51, "lower_mark_eV": -7.6, "upper_mark_eV": -0.4}, "Co 3d": {"electrons_per_atom": 8.1, "centre_eV": -1.35, "lower_mark_eV": -3.0, "upper_mark_eV": -0.5}, "Si 3p": {"electrons_per_atom": 3.0, "centre_eV": -3.28, "lower_mark_eV": -7.0, "upper_mark_eV": -0.9}}, "states_at_the_fermi_level_per_eV_per_atom": 0.35, "mean_states_per_eV_per_atom_in_ranges_from_the_fermi_level": {"−1.5 to 0 eV": 0.93, "−0.3 to 0 eV": 0.44, "0 to 0.3 eV": 0.37, "0 to 1.5 eV": 0.33}, "shares_at_the_fermi_level_percent": {"Y 4d": 39, "Co 3d": 35, "Si 3p": 19, "the rest": 8}, "states_at_the_fermi_level_per_eV_per_atom_of_its_element": {"Y 4d": 0.4, "Co 3d": 0.72, "Si 3p": 0.13}}, "ground_state": {"method": "r²SCAN", "program": "our DFT code", "energy_above_hull_meV_per_atom": 27, "magnetic_order": "antiferromagnetic", "kind_of_order_is_decided_in_this_method": false}, "notes_on_the_results": {"notes": ["Within 1.5 eV of the Fermi level the density of states, per eV and atom and averaged over about 0.1 eV, is highest (1.41) at −0.70 eV. It stays above half of that from −1.88 to −0.28 eV, which reaches beyond those 1.5 eV. Within 1.5 eV of the Fermi level it is lowest (0.15) at the upper end of that range.", "The remaining notes are on the crystal's structure and ground state.", "The magnetic order is undecided, since the lowest states are too close to rank with confidence. Only some starts reach its moments, and DFT often gives such a metal moments that the real one lacks, so this one's may not be real."]}, "run_times": {"this_property": ["Our DFT code, r²SCAN single point with density of states (24 atoms, 5×5×5 k-mesh, 900-point k-mesh for the density of states, spin-polarised): 1.8 min on 16 vCPUs (AMD EPYC)."]}}